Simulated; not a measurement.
{"formula": "KInCl2", "space_group": "P4/mmm", "property": "electric field gradients and quadrupole couplings", "method": {"name": "r²SCAN+rVV10", "program": "dft", "known_error": "In our tests on 74 crystals, 83 quadrupole couplings of various elements lay typically 10% from the measured ones, and within 25% four times in five, though small ones can be far off."}, "notes": ["The gradients are for atoms at rest. Vzz is the tensor's principal value of largest size. A coupling is the size of eQVzz/h, for the isotope's tabulated quadrupole moment Q (Stone, IAEA, INDC(NDS)-0833, 2021). A site's number counts its element's sites in the structure's order.", "Spin–orbit coupling is left out, which can move the gradients at and beside In. In our tests it moved some heavy elements' by next to nothing, and Bi's in Bi₂Se₃ by over half.", "The remaining notes are on the crystal's structure and ground state.", "The gap of a halide in r²SCAN+rVV10 is typically 25 to 35% too narrow, by our tests."], "caution": "The crystal's structure or ground state is in some doubt; see the notes after the results.", "structure": {"cell": {"a": 4.44, "c": 6.266}, "sites": [["K", "1a", 0, 0, 0], ["In", "1d", 0.5, 0.5, 0.5], ["Cl", "1b", 0, 0, 0.5], ["Cl", "1c", 0.5, 0.5, 0]], "relaxed_in": "r²SCAN+rVV10", "starting_structure": "a calculated one from the Alexandria database"}, "values": {"sites": {"K": {"Vzz_1e21_V_per_m2": 0.0}, "In": {"Vzz_1e21_V_per_m2": -0.37, "asymmetry": 0.0, "isotope": "115In", "quadrupole_coupling_size_MHz": 6.88, "highest_NQR_line_MHz": 1.15}, "Cl1": {"Vzz_1e21_V_per_m2": -2.37, "asymmetry": 0.0, "Vzz_axis": "along c (towards a neighbouring K)", "isotope": "35Cl", "quadrupole_coupling_size_MHz": 4.69, "highest_NQR_line_MHz": 2.35}, "Cl2": {"Vzz_1e21_V_per_m2": 2.58, "asymmetry": 0.0, "Vzz_axis": "along c (towards a neighbouring In)", "isotope": "35Cl", "quadrupole_coupling_size_MHz": 5.09, "highest_NQR_line_MHz": 2.54}}}, "ground_state": {"method": "r²SCAN+rVV10", "program": "dft", "energy_above_hull_meV_per_atom": 76, "magnetic_order": "none"}, "notes_on_the_results": {"notes": ["By Löwdin's projections, Cl1's p orbital along the axis of Vzz holds 1.92 electrons, and the two across it 1.81 each on average; Cl2's p orbital along the axis of Vzz holds 1.81 electrons, and the two across it 1.93 each on average. These counts move charge from anions to cations, so they compare only between sites with like neighbours, and to about 0.03 electron. In our tests an imbalance of under 0.2 electron followed the gradient poorly.", "At K, Vzz is under 0.005 in size, and is counted as zero.", "The remaining notes are on the crystal's structure and ground state.", "Another structure of this formula, one from Alexandria in space group P4/nmm, lies 9 meV per atom below the crystal."]}, "run_times": {"this_property": ["r²SCAN+rVV10 single point with electric field gradients (4 atoms, 294 k-points): 8 s on 4 vCPUs (Intel Xeon).", "r²SCAN+rVV10 single point (4 atoms, 294 k-points): 13 s on 4 vCPUs (Intel Xeon).", "Together these used 84 vCPU-seconds."]}}